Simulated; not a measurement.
{"material": "amorphous Si₀.₇Nb₀.₃O₁.₈₄N₀.₂ on 4H-SiC", "family": "amorphous insulators on GaN and silicon carbide", "design": {"channel": "4H-SiC", "host": "Si", "guest": "Nb", "share": 0.3, "nitrogen": 0.1}, "what": "one cell of amorphous Si₀.₇Nb₀.₃O₁.₈₄N₀.₂", "formula": "Nb11N7O67Si25", "method": "Quenched from the melt with the learned potential PET-MAD, which also gave the vibrations, and relaxed with its cell in r²SCAN (our DFT code). The gap with vibrations is from one snapshot, so its difference from the gap at rest is noisy. A gap is at Γ. It passes over one filled level for every 20 anions, and up to as many empty ones that are spread over fewer than ten atoms. The optical permittivity is from r²SCAN in VASP.", "check_against_measurements": {"summary": "Barriers for holes were compared with 18 photoemission values from three groups, mostly of simple oxides on GaN. A change of insulator within one group's values was 0.63 eV off, against 1.03 eV for predicting no change, but among the metal oxides alone it was hardly better than predicting no change. Barriers for electrons failed the same check (1.6 eV off, no better than no change), and oxynitrides, the interface's own dipole and the other properties are unchecked.", "properties": {"barrier for holes": {"bar": "missed, with an error in a change of 0.63 eV, where 0.5 was allowed and predicting no change gives 1.03", "least_change_taken_as_resolved": "0.65 eV"}}, "failed": {"barrier for electrons": "an error in a change of 1.63 eV, against a bar of 0.50 and 1.60 for predicting no change"}}, "known_limit": "Against 12 measured cases on GaN and SiC, ten of this method's conduction edges were within about 0.8 eV, as often high as low. MgO's was about 3 eV too low, and that of an oxide of Al and Ti 1.5 eV too high. So a change in the barrier for electrons between insulators was no better than predicting none.", "caveats": ["By our own rule, a cell is partly crystallised if its cations' strongest Bragg peak is over half a perfect crystal's. Glassy ones have 0.15 to 0.4 of it, and some lie between.", "The hybrid's gaps of these glasses can miss those of real films by about 2 eV either way. Silica's is 9.9 eV against a measured 8.9 (Afanas'ev and Stesmans, 2000), and MgO's barriers on GaN are 2.3 eV for holes and 0.1 for electrons, against a measured 1.2 and 2.8 (Supardan and colleagues, 2019)."], "quench_ps": 13.8, "partly_crystallised": false, "density_g_cm3": 2.661, "optical_permittivity_zz": 2.665, "gap_ev": {"r2scan": 3.754, "hse06": 4.8, "dielectric_dependent_pbe0": 6.303, "dielectric_dependent_pbe0_with_vibrations": 6.439}, "cations": {"Nb": {"anions_around": 5.182, "median_bond_angstrom": 1.931}, "Si": {"anions_around": 4.0, "median_bond_angstrom": 1.622}}, "largest_force_left_ev_angstrom": 0.049, "structure_from_learned_potential": {"lattice_angstrom": [[12.166, 0.0, 0.0], [0.0, 12.166, 0.0], [0.0, 0.0, 12.166]], "sites_fractional": [["O", 0.1214, 0.1933, 0.963], ["Si", 0.307, 0.8945, 0.8049], ["O", 0.1921, 0.8265, 0.1266], ["N", 0.3036, 0.5845, 0.4361], ["O", 0.4131, 0.1496, 0.6175], ["Si", 0.2739, 0.0811, 0.3749], ["Si", 0.2558, 0.8978, 0.0374], ["Si", 0.9244, 0.0595, 0.8387], ["Si", 0.0701, 0.1467, 0.2335], ["O", 0.5494, 0.4372, 0.296], ["Si", 0.1606, 0.8166, 0.6212], ["O", 0.7603, 0.4283, 0.2814], ["N", 0.6871, 0.6028, 0.1269], ["O", 0.8059, 0.0277, 0.8882], ["O", 0.7239, 0.8451, 0.1932], ["O", 0.5613, 0.4866, 0.7372], ["Nb", 0.0767, 0.2711, 0.7906], ["O", 0.701, 0.6468, 0.7674], ["O", 0.0898, 0.9273, 0.6098], ["O", 0.2677, 0.8201, 0.7016], ["Nb", 0.461, 0.2287, 0.489], ["Nb", 0.271, 0.4284, 0.5242], ["Si", 0.932, 0.7241, 0.979], ["O", 0.5296, 0.3371, 0.5849], ["O", 0.7656, 0.6595, 0.372], ["O", 0.6438, 0.3854, 0.1057], ["O", 0.3709, 0.5812, 0.2356], ["Si", 0.0126, 0.5425, 0.0962], ["O", 0.359, 0.7918, 0.2958], ["O", 0.4313, 0.8757, 0.8569], ["O", 0.669, 0.8511, 0.4026], ["Nb", 0.6834, 0.7615, 0.0675], ["O", 0.6638, 0.5038, 0.9252], ["O", 0.6582, 0.2394, 0.2621], ["O", 0.2054, 0.7898, 0.4983], ["Si", 0.0927, 0.0712, 0.0121], ["N", 0.1399, 0.596, 0.1093], ["Nb", 0.2503, 0.7137, 0.373], ["N", 0.0003, 0.3674, 0.6871], ["O", 0.9963, 0.7697, 0.0892], ["Nb", 0.1379, 0.3337, 0.0437], ["O", 0.119, 0.7189, 0.2873], ["O", 0.3598, 0.4667, 0.6463], ["O", 0.2691, 0.4061, 0.0471], ["Si", 0.0037, 0.3952, 0.5466], ["Si", 0.4027, 0.9014, 0.2281], ["Nb", 0.2653, 0.1305, 0.6494], ["Nb", 0.6686, 0.9698, 0.8423], ["N", 0.5755, 0.1495, 0.4437], ["O", 0.8629, 0.7577, 0.6766], ["O", 0.7786, 0.4452, 0.7481], ["Si", 0.6118, 0.5016, 0.0471], ["O", 0.9871, 0.7575, 0.8614], ["Si", 0.4957, 0.4573, 0.6264], ["Si", 0.6837, 0.1517, 0.3608], ["O", 0.678, 0.7151, 0.5641], ["O", 0.5391, 0.7381, 0.0027], ["O", 0.1146, 0.4582, 0.508], ["O", 0.5984, 0.926, 0.9826], ["O", 0.9457, 0.1903, 0.8324], ["O", 0.9805, 0.2894, 0.4732], ["O", 0.2121, 0.0227, 0.0403], ["O", 0.9593, 0.17, 0.3013], ["Si", 0.6614, 0.7223, 0.4331], ["Nb", 0.7874, 0.5728, 0.2474], ["O", 0.7918, 0.1895, 0.4292], ["N", 0.3896, 0.8964, 0.0834], ["O", 0.2503, 0.0533, 0.506], ["O", 0.0123, 0.4099, 0.093], ["O", 0.1536, 0.0919, 0.3192], ["O", 0.6794, 0.8582, 0.7321], ["O", 0.8981, 0.4806, 0.5599], ["Nb", 0.3294, 0.5567, 0.0865], ["Si", 0.9692, 0.7058, 0.7393], ["O", 0.0782, 0.7224, 0.6654], ["O", 0.0201, 0.0093, 0.9191], ["O", 0.9255, 0.0105, 0.7143], ["O", 0.9334, 0.5736, 0.2059], ["O", 0.5187, 0.5396, 0.5243], ["O", 0.9486, 0.5761, 0.7549], ["O", 0.0915, 0.1354, 0.6618], ["Si", 0.4798, 0.8566, 0.982], ["O", 0.0961, 0.3818, 0.8938], ["O", 0.3527, 0.1866, 0.3763], ["Si", 0.8988, 0.4691, 0.6963], ["O", 0.0281, 0.0751, 0.1282], ["Si", 0.6759, 0.5194, 0.7943], ["O", 0.1342, 0.2506, 0.1777], ["O", 0.2509, 0.2832, 0.5531], ["O", 0.9588, 0.0727, 0.5028], ["O", 0.2272, 0.2437, 0.7588], ["O", 0.2895, 0.0189, 0.7581], ["Si", 0.6458, 0.3666, 0.2371], ["Si", 0.0145, 0.0359, 0.6176], ["Si", 0.9231, 0.1784, 0.4284], ["Si", 0.1101, 0.7259, 0.1506], ["O", 0.2326, 0.8634, 0.9107], ["Nb", 0.4557, 0.5414, 0.3753], ["O", 0.4804, 0.5118, 0.0496], ["O", 0.3272, 0.6722, 0.005], ["O", 0.709, 0.0358, 0.2986], ["O", 0.5954, 0.0752, 0.7883], ["O", 0.532, 0.9164, 0.2467], ["O", 0.9395, 0.5903, 0.9943], ["Si", 0.73, 0.7449, 0.6831], ["O", 0.3335, 0.9941, 0.2915], ["N", 0.7987, 0.7655, 0.9767], ["Si", 0.6579, 0.9155, 0.2873], ["O", 0.3887, 0.3917, 0.4247], ["O", 0.554, 0.6692, 0.3722]]}, "structure_after_r2scan": {"lattice_angstrom": [[12.008, 0.173, -0.251], [0.173, 12.637, 0.035], [-0.251, 0.035, 11.908]], "sites_fractional": [["O", 0.1247, 0.1914, 0.9604], ["Si", 0.3086, 0.8991, 0.8035], ["O", 0.1907, 0.8167, 0.1174], ["N", 0.3126, 0.5843, 0.4411], ["O", 0.4172, 0.1451, 0.609], ["Si", 0.2642, 0.0821, 0.3724], ["Si", 0.2477, 0.8993, 0.0385], ["Si", 0.9185, 0.0637, 0.8255], ["Si", 0.0588, 0.1534, 0.2266], ["O", 0.5494, 0.4295, 0.2948], ["Si", 0.1609, 0.8192, 0.6172], ["O", 0.7634, 0.4283, 0.297], ["N", 0.6937, 0.6045, 0.1379], ["O", 0.8004, 0.0302, 0.873], ["O", 0.7284, 0.8503, 0.1995], ["O", 0.5718, 0.4812, 0.7393], ["Nb", 0.0785, 0.2622, 0.7893], ["O", 0.703, 0.6449, 0.7701], ["O", 0.0918, 0.9293, 0.6028], ["O", 0.2715, 0.825, 0.6999], ["Nb", 0.4503, 0.2355, 0.4822], ["Nb", 0.2711, 0.4287, 0.521], ["Si", 0.9241, 0.7192, 0.9791], ["O", 0.5231, 0.3302, 0.5911], ["O", 0.7735, 0.6614, 0.3795], ["O", 0.6552, 0.394, 0.1075], ["O", 0.3662, 0.5924, 0.2367], ["Si", 0.0139, 0.5417, 0.0982], ["O", 0.3663, 0.7967, 0.3024], ["O", 0.4324, 0.872, 0.8616], ["O", 0.6675, 0.8451, 0.4052], ["Nb", 0.6845, 0.7617, 0.0776], ["O", 0.671, 0.5131, 0.9319], ["O", 0.6699, 0.2412, 0.2535], ["O", 0.2068, 0.7857, 0.4959], ["Si", 0.0854, 0.0772, 0.0086], ["N", 0.1405, 0.5962, 0.1063], ["Nb", 0.2609, 0.712, 0.3726], ["N", 0.0077, 0.3688, 0.6869], ["O", 0.9894, 0.7632, 0.0928], ["Nb", 0.1415, 0.3333, 0.044], ["O", 0.1259, 0.7156, 0.2857], ["O", 0.3643, 0.468, 0.6458], ["O", 0.2697, 0.4077, 0.0562], ["Si", 0.0035, 0.3933, 0.5433], ["Si", 0.4011, 0.9042, 0.2356], ["Nb", 0.2725, 0.1325, 0.6495], ["Nb", 0.665, 0.9582, 0.8486], ["N", 0.5666, 0.1672, 0.4274], ["O", 0.8594, 0.7522, 0.6732], ["O", 0.793, 0.4537, 0.7567], ["Si", 0.6182, 0.5089, 0.0535], ["O", 0.9837, 0.75, 0.8636], ["Si", 0.5, 0.4497, 0.6288], ["Si", 0.6824, 0.1548, 0.3569], ["O", 0.6672, 0.7118, 0.5667], ["O", 0.5343, 0.7404, 0.0195], ["O", 0.1114, 0.4528, 0.4985], ["O", 0.6008, 0.9175, 0.9947], ["O", 0.9413, 0.1895, 0.8201], ["O", 0.9788, 0.2885, 0.474], ["O", 0.1969, 0.0167, 0.056], ["O", 0.9494, 0.1843, 0.2937], ["Si", 0.6622, 0.7195, 0.4323], ["Nb", 0.7952, 0.5668, 0.2613], ["O", 0.7891, 0.189, 0.4348], ["N", 0.384, 0.8979, 0.088], ["O", 0.2422, 0.06, 0.5061], ["O", 0.019, 0.4142, 0.0923], ["O", 0.1415, 0.0861, 0.3103], ["O", 0.676, 0.8504, 0.7374], ["O", 0.8968, 0.4779, 0.5554], ["Nb", 0.3274, 0.5577, 0.0832], ["Si", 0.9724, 0.7044, 0.7365], ["O", 0.079, 0.7324, 0.6653], ["O", 0.0184, 0.0151, 0.91], ["O", 0.9238, 0.0155, 0.6999], ["O", 0.94, 0.5662, 0.2131], ["O", 0.5286, 0.5238, 0.5221], ["O", 0.9646, 0.5775, 0.7444], ["O", 0.0943, 0.1325, 0.6629], ["Si", 0.4784, 0.8571, 0.9921], ["O", 0.0956, 0.374, 0.8929], ["O", 0.335, 0.1874, 0.372], ["Si", 0.9087, 0.4723, 0.6957], ["O", 0.0093, 0.0927, 0.1161], ["Si", 0.6851, 0.5221, 0.7989], ["O", 0.1313, 0.2492, 0.1782], ["O", 0.2598, 0.2886, 0.5578], ["O", 0.9678, 0.0771, 0.4899], ["O", 0.2316, 0.238, 0.7626], ["O", 0.2975, 0.0196, 0.7559], ["Si", 0.6534, 0.3666, 0.2399], ["Si", 0.0194, 0.0377, 0.6104], ["Si", 0.9216, 0.1836, 0.4249], ["Si", 0.1112, 0.7218, 0.147], ["O", 0.2284, 0.8768, 0.906], ["Nb", 0.4607, 0.5368, 0.3739], ["O", 0.4851, 0.5198, 0.0556], ["O", 0.3203, 0.6641, 0.9936], ["O", 0.7068, 0.0351, 0.3099], ["O", 0.575, 0.0514, 0.7929], ["O", 0.532, 0.9244, 0.2498], ["O", 0.9323, 0.5902, 0.9958], ["Si", 0.7262, 0.7414, 0.6864], ["O", 0.3304, 0.9936, 0.2989], ["N", 0.7896, 0.7642, 0.9754], ["Si", 0.6604, 0.9181, 0.2931], ["O", 0.382, 0.392, 0.416], ["O", 0.5575, 0.6604, 0.3703]]}, "run_times": ["r²SCAN and HSE06 on the channel's crystal in our DFT code (8 atoms): 8 s on 16 vCPUs (Intel Xeon).", "melt, quench and vibrations of the glass with PET-MAD, 6 runs (110 atoms): 2,064 to 2,409 s each on 4 vCPUs (AMD EPYC).", "r²SCAN relaxation of the glass in our DFT code, 6 runs (110 atoms): 165 to 883 s each on 16 vCPUs (AMD EPYC, Intel Xeon).", "levels of the glass in our DFT code, once with HSE06 and twice with dielectric-dependent PBE0, 6 runs (110 atoms): 174 to 503 s each on 16 vCPUs (AMD EPYC, Intel Xeon).", "melt and quench of the insulator on the channel with PET-MAD, 10 runs (283 atoms): 642 to 3,056 s each on 16 vCPUs (AMD EPYC, Intel Xeon).", "r²SCAN relaxation of the stack in our DFT code, 10 runs (379 atoms): 185 to 253 s each on 16 vCPUs (AMD EPYC)."]}